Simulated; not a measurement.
{"formula": "V2NiPd", "space_group": "P4/mmm", "property": "relaxed structure and formation energy", "method": {"name": "r²SCAN", "program": "dft", "known_error": "On magnetic metals in our tests, it missed measured formation enthalpies by 0.08 eV per atom and volumes by 2% on average. Its competing phases and elements may have used any of our builds. Put on one zero, their energies agreed within 0.13 meV per atom in nine of ten, but about one magnetic run in fifty ended in another state."}, "notes": ["A learned potential took the relaxation's first steps, and DFT finished it. No distortion of lower symmetry was looked for, except any that an order of spins or orbitals brings, so the crystal may be unstable against one.", "The hull is built from a list of measured and predicted phases of these elements, in the same method. Most of those were relaxed by a learned potential and then loosely by DFT, which in a few left the potential's cell as it was.", "In our tests the cohesive energies of 22 transition metals missed by 0.4 eV per atom on average, and a compound carries its elements' errors in proportion.", "The states at the Fermi level are averaged over about 0.1 eV.", "The formation energy is relative to bcc V, ferromagnetic fcc Ni and fcc Pd (ferromagnetic in r²SCAN, unlike the real metal; the moments lower that metal by about 10 meV per Pd atom).", "Our list of phases has no other structure of this formula, so none was compared.", "r²SCAN can give a metal moments that are too large, or that the real one lacks, and can choose the wrong order."], "structure": {"cell": {"a": 2.634, "c": 7.485}, "sites": [["V", "2g", 0, 0, 0.2341], ["Ni", "1c", 0.5, 0.5, 0], ["Pd", "1d", 0.5, 0.5, 0.5]], "relaxed_in": "r²SCAN", "before_relaxation": {"source": "a calculated one from the Alexandria database", "space_group": "P4/mmm", "cell": {"a": 2.624, "c": 7.62}, "sites": [["V", "2g", 0, 0, 0.2358], ["Ni", "1c", 0.5, 0.5, 0], ["Pd", "1d", 0.5, 0.5, 0.5]]}}, "values": {"formation_energy_eV_per_atom": -0.173, "energy_above_hull_meV_per_atom": 64, "cohesive_energy_eV_per_atom": 4.7, "band_gap_eV": 0.0, "states_at_fermi_level_per_eV_per_atom": 0.94, "unenhanced_sommerfeld_coefficient_mJ_per_K2_per_mol_of_atoms": 2.22, "density_g_per_cm3": 8.54, "volume_Å3_per_atom": 12.98, "magnetic_order": "antiferromagnetic", "kind_of_order_is_decided_in_this_method": true, "net_moment_μB_per_formula_unit": 0.0, "dimensions_of_bonding": 3, "is_polar": false, "nearest_neighbours_Å": {"V–Ni": 2.56, "Pd–Pd": 2.63}, "neighbours": {"V": "4 Ni at 2.56 Å, 4 V at 2.63 Å and 4 Pd at 2.73 Å [cuboctahedron]", "Ni": "8 V at 2.56 Å and 4 Ni at 2.63 Å [cuboctahedron]", "Pd": "4 Pd at 2.63 Å and 8 V at 2.73 Å [cuboctahedron]"}, "shortest_distances_of_other_pairs_Å": {"Ni–Pd": 3.74}, "lowest_mixture_of_other_formulas": [{"formula": "V3Ni2", "space_group": "P2/m", "share_of_atoms": 0.625, "formation_energy_eV_per_atom": -0.192, "structure_is_from": "the Materials Project"}, {"formula": "VPd2", "space_group": "Immm", "share_of_atoms": 0.375, "formation_energy_eV_per_atom": -0.314, "structure_is_from": "the Materials Project"}], "energy_above_that_mixture_meV_per_atom": 64}, "run_times": {"relaxation_and_ground_state": ["The learned potential PET-OMat, first guess at the structure, which DFT may not use (4 atoms): 19 s on 4 vCPUs (AMD EPYC).", "r²SCAN single point, 20 runs: from 5 s (4 atoms, 588 k-points, light settings) to 45 s (8 atoms, 300 k-points, spin-polarised, light settings) on 4 vCPUs (AMD EPYC), summing to 5.1 min.", "r²SCAN single point, 2 runs (8 atoms, spin-polarised): 16 s (400 k-points, light settings) and 28 s (1,944 k-points) on 16 vCPUs (AMD EPYC).", "r²SCAN relaxation, 2 runs (4 atoms, 726 k-points, spin-polarised, 5 steps): 17 s each on 4 vCPUs (AMD EPYC).", "r²SCAN relaxation, 4 runs (spin-polarised): from 12 s (8 atoms, 384 k-points, 6 steps) to 34 s (8 atoms, 1,944 k-points, 4 steps) on 16 vCPUs (AMD EPYC), summing to 84 s.", "r²SCAN single point with band energies (8 atoms, 1,944 k-points, bands at 205 k-points, spin-polarised): 27 s on 16 vCPUs (AMD EPYC).", "Together these used 65 vCPU-minutes."]}}